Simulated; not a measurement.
{"series": "Loss of Me from GaMeₙH₃₋ₙ as a radical, in the gas", "what_changes": "the number of Me ligands, n", "about": "These values are gathered from the members' own records, and the series may have further members that aren't given here. A pair of members is compared in the methods that have both. The methods disagree on it if two put it in opposite orders, each by more than any stated margin, and it's otherwise too close to tell if one is within that margin. Signs are counted likewise. A percentage is null where the mean size is within the margin. Agreement between methods doesn't show that they're right.", "quantities": [{"quantity": "the reaction's enthalpy at 298 K, in kJ/mol", "methods_and_checks": ["Single points, in Gaussian bases, on PBE0-D3(BJ) structures, with shared vibrational and spin–orbit terms. CCSD(T) is in a triple-zeta basis, with MP2's correction to quadruple zeta. A member may never have been made. The check that follows covers only the members that are marked as within it. On 36 measured main-group bond enthalpies (nearly all to H, halogens or alkyls, and none of them to Ga or In), ωB97M-V is off by a mean of 10 kJ/mol (3.1%), and passes the marks that were set beforehand."], "members": [{"member": "GaH2Me", "ωB97M-V": 317.1, "PBE0-D3(BJ)": 308.5, "r²SCAN-D4": 294.3, "ωB97M(2)": 322.0, "CCSD(T)": 319.3}, {"member": "GaHMe2", "ωB97M-V": 317.1, "PBE0-D3(BJ)": 307.8, "r²SCAN-D4": 293.4, "ωB97M(2)": 321.7, "CCSD(T)": 319.2}, {"member": "GaMe3", "ωB97M-V": 317.3, "PBE0-D3(BJ)": 307.4, "r²SCAN-D4": 292.7, "ωB97M(2)": 321.5, "CCSD(T)": 319.2}], "agreement": {"margin": 4.0, "all methods": {"on_each_member's_sign": {"agree": 3, "disagree": 0}, "on_each_pair's_order": {"agree": 0, "disagree": 0, "too_close_to_tell": 3}}, "PBE0-D3(BJ) against ωB97M-V": {"on_each_member's_sign": {"agree": 3, "disagree": 0}, "on_each_pair's_order": {"agree": 0, "disagree": 0, "too_close_to_tell": 3}, "mean_difference": -9.27, "mean_absolute_difference_as_percent_of_the_mean_size": 2.9, "mean_absolute_difference_in_changes_between_members_as_percent_of_their_mean_size": null}, "r²SCAN-D4 against ωB97M-V": {"on_each_member's_sign": {"agree": 3, "disagree": 0}, "on_each_pair's_order": {"agree": 0, "disagree": 0, "too_close_to_tell": 3}, "mean_difference": -23.7, "mean_absolute_difference_as_percent_of_the_mean_size": 7.5, "mean_absolute_difference_in_changes_between_members_as_percent_of_their_mean_size": null}, "ωB97M(2) against ωB97M-V": {"on_each_member's_sign": {"agree": 3, "disagree": 0}, "on_each_pair's_order": {"agree": 0, "disagree": 0, "too_close_to_tell": 3}, "mean_difference": 4.57, "mean_absolute_difference_as_percent_of_the_mean_size": 1.4, "mean_absolute_difference_in_changes_between_members_as_percent_of_their_mean_size": null}, "CCSD(T) against ωB97M-V": {"on_each_member's_sign": {"agree": 3, "disagree": 0}, "on_each_pair's_order": {"agree": 0, "disagree": 0, "too_close_to_tell": 3}, "mean_difference": 2.07, "mean_absolute_difference_as_percent_of_the_mean_size": 0.7, "mean_absolute_difference_in_changes_between_members_as_percent_of_their_mean_size": null}}}, {"quantity": "the length of the bond that breaks, in Å", "methods_and_checks": ["Relaxed in PBE0-D3(BJ), in the DFT code. On 33 measured gas-phase bond lengths, PBE0-D3(BJ) is off by a mean of 0.009 Å (0.5%), and passes the marks that were set beforehand."], "members": [{"member": "GaH2Me", "PBE0-D3(BJ)": 1.954}, {"member": "GaHMe2", "PBE0-D3(BJ)": 1.959}, {"member": "GaMe3", "PBE0-D3(BJ)": 1.965}]}]}